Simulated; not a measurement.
{"formula": "Mg3ReN4", "space_group": "Pmn2_1", "property": "band gap", "method": {"name": "HSE06, without phonons or spin–orbit coupling", "program": "dft", "known_error": "In our one test on a magnet of a 4d or 5d metal HSE06's gap was about 2 eV wider than the measured one, and in 44 magnetic insulators of 3d metals it missed by 0.7 eV on average."}, "notes": ["The least direct gap is taken within one spin.", "HSE06's band edges were sought on its k-mesh, at points where the ground state's bands lie at or near their edges, and where its own levels pointed to a narrower gap. So a place that symmetry doesn't fix is usually taken from those bands, and is only rough.", "HSE06 with spin–orbit coupling isn't set up here for magnets.", "Spin–orbit coupling, which is left out, may change this gap.", "An atomic sphere holds only a third to three quarters of a 4d or 5d ion's spin.", "Coordinates of k are in the reciprocal axes of the conventional cell.", "The remaining notes are on the crystal's structure and ground state.", "The magnetic orders were compared without spin–orbit coupling, which is strong on Re, and can change which is lowest.", "r²SCAN can choose the wrong magnetic order, or give one to a crystal that really has none."], "caution": "Some of these results are doubtful; see the notes after them.", "structure": {"cell": {"a": 6.751, "b": 5.786, "c": 5.269}, "sites": [["Mg", "2a", 0, 0.1558, 0], ["Mg", "4b", 0.2475, 0.3343, 0.4983], ["Re", "2a", 0, 0.8303, 0.4915], ["N", "2a", 0, 0.1379, 0.5989], ["N", "2a", 0, 0.8176, 0.1393], ["N", "4b", 0.2313, 0.6835, 0.5984]], "relaxed_in": "r²SCAN", "starting_structure": "a calculated one from the Open Quantum Materials Database"}, "values": {"band_gap_eV": 0.95, "gap_type": "indirect", "valence_top_at": "near k = (0.39, 0.39, 0)", "conduction_bottom_at": "near k = (0.5, 0.19, 0.5)", "least_direct_gap_eV": 1.08, "least_direct_gap_at": "zone-boundary point k = (0.5, 0.5, 0)", "band_gap_with_spin_orbit_eV": null, "sizes_of_the_largest_moments_within_atomic_spheres_μB": {"Re": 0.38}}, "ground_state": {"method": "r²SCAN", "program": "dft", "energy_above_hull_meV_per_atom": 16, "band_gap_eV": 0.07, "band_gap_with_spin_orbit_eV": 0.0, "magnetic_order": "ferromagnetic"}, "notes_on_the_results": {"notes": ["Both edges belong to the majority spin.", "HSE06 can hold up moments and open a false gap in a compound of a 4d or 5d metal that is really a metal, as many ruthenates and molybdates are.", "The remaining notes are on the crystal's structure and ground state.", "Calculated moments can open a gap as narrow as this crystal's in one that is really a metal, as r²SCAN's do in TaSe₂, though a real gap may also be wider."]}, "run_times": {"this_property": ["HSE06 single point with band energies (16 atoms, 36 k-points, bands at 10 k-points, spin-polarised): 53 s on 16 vCPUs (AMD EPYC).", "PBEsol+U single point, 2 runs (16 atoms, 3×3×3 k-mesh, spin-polarised): 7 s each on 4 vCPUs (AMD EPYC).", "PBEsol+U search for the lowest filling of the orbitals (16 atoms, 3×3×3 k-mesh, spin-polarised, light settings): 81 s on 4 vCPUs (AMD EPYC).", "HSE06 single point with band energies (16 atoms, 36 k-points, bands at 10 k-points, spin-polarised): 3.2 min on 16 vCPUs (Intel Xeon).", "HSE06 single point with band energies (16 atoms, 36 k-points, bands at 5 k-points, spin-polarised): 40 s on 16 vCPUs (AMD EPYC).", "Together these used 83 vCPU-minutes."]}}